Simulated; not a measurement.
{"series": "Interstitial Pd at the perfect screw dislocation (glide set) in diamond-cubic elements", "what_changes": "the host", "about": "These values are gathered from the members' own records, and the series may have further members that aren't given here. A pair of members is compared in the methods that have both. The methods disagree on it if two put it in opposite orders, each by more than any stated margin, and it's otherwise too close to tell if one is within that margin. Signs are counted likewise. A percentage is null where the mean size is within the margin. Agreement between methods doesn't show that they're right.", "quantities": [{"quantity": "the binding energy at the best place found, with the Fermi level at mid-gap unless a note says otherwise, in eV (positive for attraction)", "methods_and_checks": ["Plane-wave PAW DFT, on periodic arrays of dislocations 1 to 4 nm apart. r²SCAN relaxed the structures, and the other methods are single points. This kind of calculation missed its small check against measurements. In Si, r²SCAN binds neutral O 44% and neutral B 90% more strongly than measured, and neutral Au 53% more weakly, though measurements average over sites. A weaker check of sites, mostly against images of nitride alloys, passed with 9 of 10: in eight cases in GaN, AlN and diamond (four from one experiment) r²SCAN puts the solute on the observed side of the core, as its size alone would, and in GaN it picks the dislocation that gathers more Al, but not the one that gathers more Mg. Binding energies in other hosts, and the charge levels, are unchecked."], "members": [{"member": "Si", "r²SCAN": 1.14, "HSE06": 1.14, "dielectric-dependent r²SCAN hybrid": 1.16}, {"member": "Ge", "note": "Its Fermi level is 48% of the way up the gap. In r²SCAN the clean cell would itself take up charge at that Fermi level, so the neutral line isn't the true reference there. Its record lists other doubts.", "r²SCAN": 1.19, "HSE06": 1.15, "dielectric-dependent r²SCAN hybrid": 1.19}], "agreement": {"margin": 0.03, "all methods": {"on_each_member's_sign": {"agree": 2, "disagree": 0}, "on_each_pair's_order": {"agree": 0, "disagree": 0, "too_close_to_tell": 1}}, "HSE06 against r²SCAN": {"on_each_member's_sign": {"agree": 2, "disagree": 0}, "on_each_pair's_order": {"agree": 0, "disagree": 0, "too_close_to_tell": 1}, "mean_difference": -0.02, "mean_absolute_difference_as_percent_of_the_mean_size": 1.7, "mean_absolute_difference_in_changes_between_members_as_percent_of_their_mean_size": 80.0}, "dielectric-dependent r²SCAN hybrid against r²SCAN": {"on_each_member's_sign": {"agree": 2, "disagree": 0}, "on_each_pair's_order": {"agree": 0, "disagree": 0, "too_close_to_tell": 1}, "mean_difference": 0.01, "mean_absolute_difference_as_percent_of_the_mean_size": 0.9, "mean_absolute_difference_in_changes_between_members_as_percent_of_their_mean_size": 40.0}}}]}